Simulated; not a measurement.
{"formula": "Cu3NiSe4", "space_group": "I-42m", "property": "magnetocrystalline anisotropy and orbital moments", "method": {"name": "r²SCAN with spin–orbit coupling, in the projected form, by second variation, summed by tetrahedra", "program": "dft", "known_error": "On 20 ferromagnetic metals in our tests, given their measured structures and orders, it had the measured easy direction for 16 and the anisotropy constant within a factor of two for 10, but another order can reverse its sign. r²SCAN has no unique form for spins that can tilt. On 60 random magnets with small cells, in the DFT code but with smearing, older PAW data and coarser k-meshes, the spin–orbit part in its multicollinear form, which we trust less, differed from the projected form's by a median of 21%, and had the other sign for 6. In the projected form, second variation came within 10% of self-consistent runs for 56 of the 58 of those that had both."}, "notes": ["The anisotropy is for 0 K, and includes the dipolar energy. We haven't tested the orbital moments against measurements.", "An element's sites are numbered as they come in the structure.", "The remaining notes are on the crystal's structure and ground state.", "A non-collinear magnetic order, of which none was calculated, may be lower.", "Without a U, r²SCAN can turn an insulating sulfide or selenide with moments into a metal, as r²SCAN did GaV₄S₈ in our tests, though most such metals had no gap in HSE06 either.", "r²SCAN can give a metal moments that are too large, or that the real one lacks, and can choose the wrong order."], "caution": "Some of these results are doubtful; see the notes after them.", "values": {"anisotropy_constant_MJ_per_m3": 0.05, "anisotropy_energy_meV_per_magnetic_atom": 0.05, "easy_axis": "c", "hard_axis": "[110]", "direction_is_clear_of_the_k_point_error": false, "orbital_moments_μB": {"spins along c": {"Cu1": 0.006, "Ni": 0.081}, "spins along [1 −1 0]": {"Cu1": 0.006, "Ni": 0.084}}}, "structure": {"cell": {"a": 5.421, "c": 10.849}, "sites": [["Cu", "2a", 0, 0, 0], ["Cu", "4d", 0, 0.5, 0.25], ["Ni", "2b", 0, 0, 0.5], ["Se", "8i", 0.2443, 0.2443, 0.3775]], "relaxed_in": "r²SCAN", "starting_structure": "a calculated one from the Open Quantum Materials Database"}, "ground_state": {"method": "r²SCAN", "program": "dft", "energy_above_hull_meV_per_atom": 47, "magnetic_order": "antiferromagnetic", "kind_of_order_is_decided_in_this_method": false}, "notes_on_the_results": {"notes": ["In the calculated order, spins are opposed in all of the Ni–Ni pairs at 5.42 Å and in half at 6.64 Å. The real crystal's pattern can be another.", "Spin–orbit coupling is added to the collinear state by second variation. In r²SCAN the spin moments within atomic spheres are Cu1 ±0.05; Ni ±0.94; Se ±0.06 and ±0.04 μB.", "The easiest direction comes out as c. Spins along [1 −1 0] cost 0.050 meV per magnetic atom more, and along [110], the hardest, 0.191. The barrier between the first two is K = 0.050 MJ/m³, to within about 0.030 from the k-points and how they are summed. K is too near its error, so which direction is easier isn't settled. The order has less symmetry than the crystal, and this is for the domain whose spins are reversed by the shortest step along [1 −1 1] and kept by that along [111].", "In meV per magnetic atom, the energy along [1 −1 0] less that along c is made of −0.0006 from spin–orbit coupling in second variation with smearing, +0.0480 from removing the smearing and +0.0021 from the dipolar fields between the atoms (without a sample's shape). Half the change in each element's spin–orbit energy is Cu +0.0068, Ni −0.0178, Se +0.0032. That splits what two elements cause together equally between them, and would add up to the first part if second order were exact. Here the shares add up to −0.0078, which is far from it, so they are at best a rough guide to which element causes the anisotropy.", "Orbital moments are means over a site's atoms, projected on orthogonalised (Löwdin) atomic orbitals, in second variation, and positive where parallel to the atom's spin.", "The elements' parts add up to far more than the first part, as second order isn't enough, so second variation may be far off a self-consistent result.", "The dipolar part is summed over the spin density of the run without spin–orbit coupling. It leaves out each atom's field on itself, taking an atom to be all the points that lie nearest to it.", "In its projected form, r²SCAN sees the spin density only along the direction that is being tested, so a tilt of the spins away from that direction has no exchange field.", "The finest k-mesh has 1,440 points. The directions' energies are summed on it by tetrahedra, which have no smearing but converge more slowly with the k-mesh. The density, the spin and orbital moments and the elements' shares have a Gaussian smearing of 0.1 eV. The PAW data and the cutoff, of 528 eV, are the defaults of the DFT code.", "The remaining notes are on the crystal's structure and ground state.", "The magnetic order is undecided, since the lowest states are too close to rank with confidence.", "In its magnetic order, a distortion strains the crystal by up to 0.4% and shifts atoms by up to 0.03 Å, which is averaged out in the structure that is given."]}, "run_times": {"this_property": ["r²SCAN single point (16 atoms, 180 k-points, spin-polarised): 67 s on 8 vCPUs (Intel Xeon).", "NumPy and SciPy, dipolar sum over the spin density: 10 s on 8 vCPUs (Intel Xeon).", "r²SCAN single point with force-theorem magnetic anisotropy, continued from the converged state (16 atoms, 180 k-points, 1,440-point k-mesh for the non-self-consistent bands, spin-polarised): 10 min on 8 vCPUs (Intel Xeon).", "Together these used 93 vCPU-minutes."]}}